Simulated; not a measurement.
{"formula": "Na2LiVF6", "space_group": "P2_1/c", "property": "band gap", "method": {"name": "HSE06, without phonons or spin–orbit coupling", "program": "dft", "known_error": "In our tests on 44 magnetic insulators of 3d metals, HSE06 missed the measured gap, mostly an edge of absorption, by 0.7 eV on average, and was usually too wide."}, "notes": ["The least direct gap is taken within one spin.", "Excitations within a partly filled d shell can absorb light far below this gap.", "Coordinates of k are in the reciprocal axes of the conventional cell.", "The remaining notes are on the crystal's structure and ground state.", "r²SCAN+U can choose the wrong magnetic order, or give one to a crystal that really has none."], "caution": "The crystal's structure or ground state is in some doubt; see the notes after the results.", "values": {"band_gap_eV": 3.64, "gap_type": "indirect", "valence_top_at": "zone-boundary point k = (0.5, 0.5, −0.5)", "conduction_bottom_at": "zone-boundary point k = (0.5, 0, 0)", "least_direct_gap_eV": 3.68, "least_direct_gap_at": "zone-boundary point k = (0.5, 0.5, −0.5)", "sizes_of_the_largest_moments_within_atomic_spheres_μB": {"V": 1.54}}, "structure": {"cell": {"a": 5.306, "b": 5.507, "c": 9.219, "beta": 124.46}, "sites": [["Na", "4e", 0.2289, 0.0598, 0.7476], ["Li", "2a", 0, 0, 0], ["V", "2d", 0.5, 0, 0.5], ["F", "4e", 0.1546, 0.198, 0.4499], ["F", "4e", 0.2546, 0.7105, 0.4463], ["F", "4e", 0.356, 0.0325, 0.2551]], "relaxed_in": "r²SCAN+U (U = 1 eV on V)", "starting_structure": "a calculated one from the Alexandria database"}, "ground_state": {"method": "r²SCAN+U", "program": "dft", "energy_above_hull_meV_per_atom": 3, "band_gap_eV": 1.83, "magnetic_order": "ferromagnetic", "kind_of_order_is_decided_in_this_method": false}, "notes_on_the_results": {"notes": ["Both edges belong to the majority spin.", "The remaining notes are on the crystal's structure and ground state.", "Learned potentials relaxed some other structures of this formula and put them higher, and DFT didn't calculate them, so one may still be lower.", "The magnetic order is undecided, since the lowest states are too close to rank with confidence."]}, "run_times": {"this_property": ["HSE06 single point with band energies (20 atoms, 36 k-points, bands at 7 k-points, spin-polarised): 89 s on 16 vCPUs (Intel Xeon)."]}}